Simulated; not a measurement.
{"formula": "LiNiFeF6", "space_group": "P4_2nm", "property": "magnetic ground state among collinear orders", "method": {"name": "r²SCAN+U (U = 2.4 eV on Ni and 2.5 eV on Fe)", "program": "dft", "known_error": "On oxides and halides with a U in our tests, it told rightly whether a magnet has a net moment or is an antiferromagnet in 158 of 184, missed measured ordered moments by 0.3 μB on average, and gave an order to 10 of 11 that really have none. Its competing phases and elements may have used any of our builds. Put on one zero, their energies agreed within 0.13 meV per atom in nine of ten, but about one magnetic run in fifty ended in another state."}, "notes": ["The moments are spins alone, and a site's is that within a sphere whose radius is about 0.4 of its atom's shortest bond.", "A label such as F1 counts that element's sites, in the structure's order.", "In our tests on five chlorides and bromides, the gap in r²SCAN with a U was up to 1.5 eV too narrow. We have tested no fluoride, whose gap may be several eV too narrow."], "caution": "Some of these results are doubtful; see the notes after them.", "values": {"magnetic_order": "ferrimagnetic", "kind_of_order_is_decided_in_this_method": true, "net_moment_μB_per_formula_unit": 3.0, "magnetisation_T": 0.36, "site_moments_μB": {"Ni": -1.74, "Fe": 4.09, "F1": 0.06, "F2": 0.06, "F3": 0.06}, "list_of_orders": [{"order": "the ground state's order (spins opposed in all of the Fe–Ni pairs at 3.04 Å, all at 3.61 Å and all at 6.02 Å)", "energy_meV_per_magnetic_atom": -32}, {"order": "spins opposed in none of the Fe–Ni pairs at 3.04 Å, all at 3.61 Å and none at 6.02 Å", "energy_meV_per_magnetic_atom": -32}, {"order": "spins opposed in all of the Fe–Ni pairs at 3.04 Å, half at 3.61 Å and all at 6.02 Å", "energy_meV_per_magnetic_atom": -17.4}, {"order": "spins opposed in all of the Fe–Ni pairs at 3.04 Å, half at 3.61 Å and none at 6.02 Å", "energy_meV_per_magnetic_atom": -17.3}, {"order": "parallel spins", "energy_meV_per_magnetic_atom": 0}]}, "structure": {"cell": {"a": 4.642, "c": 9.071}, "sites": [["Li", "2a", 0, 0, 0], ["Ni", "2a", 0, 0, 0.3301], ["Fe", "2a", 0, 0, 0.6661], ["F", "4c", 0.1941, 0.1941, 0.503], ["F", "4c", 0.1966, 0.1966, 0.8257], ["F", "4c", 0.204, 0.204, 0.1667]], "relaxed_in": "r²SCAN+U (U = 2.4 eV on Ni and 2.5 eV on Fe)", "starting_structure": "a calculated one from the Alexandria database"}, "ground_state": {"method": "r²SCAN+U", "program": "dft", "energy_above_hull_meV_per_atom": 0}, "notes_on_the_results": {"notes": ["By their coarse meshes of k-points, the list's energies can be several meV off.", "Spins are opposed in all of the Fe–Ni pairs at 3.05 Å and in all at 3.60 Å.", "This is the lowest state found from 16 collinear starts. The list's distances and energies, per Ni or Fe atom, are from rougher runs with fewer k-points, on the structure relaxed from parallel spins. With the two compared states relaxed and with the full k-points, this state lies 33 meV per Ni or Fe atom below parallel spins. The list leaves out further states, from −16.9 up."]}}